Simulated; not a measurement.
{"material": "YAg on GaN(10-10)", "family": "contacts to nitride semiconductors", "design": {"semiconductor": "GaN", "face": "(10-10)", "contact": "YAg"}, "name": "YAg on GaN(10-10)", "semiconductor": "GaN", "semiconductor_face": "(10-10)", "contact": "YAg", "contact_structure": "relaxed from COD 1509564", "contact_space_group": "Pm-3m", "spin": "none, so any magnetic order is left out", "terminating_element": null, "segregated_element": null, "method": "Periodic cells of alternating semiconductor and contact, each with two interfaces and its own orientation of the contact, which takes the strain. The learned potential PET-MAD chose each cell's endings and arrangement. Our DFT code then relaxed all but the semiconductor's middle in r²SCAN (PAW, 480 eV). A barrier joins r²SCAN's Fermi level to the bulk's HSE06 band edges through the electrostatic potential in that middle, with spin–orbit coupling in the valence edge. It and the interface energy are means of the cell's two interfaces. The interface energy is against the bulk semiconductor and the strained contact, whose strain energy is the learned potential's, at the chemical potentials given, which are in the middle of any range that is left free, and against the pure element for any added atoms. That with no reservoir has each cell at the potentials that favour it least, of those that the two crystals allow. A relaxation has settled once its forces are under 0.12 eV/Å and the next step promises under 0.03 eV, or once they are under 0.35 eV/Å and two steps have gained under 0.03 eV.", "check_against_measurements": {"summary": "This method failed its comparison with measurements on such contacts. Against published electron barriers of 13 contacts on GaN and AlN, it was 1.16 eV off (root mean square), though studies of n-type and p-type layers differ by more than that among themselves. Within one study, the difference between two contacts was 1.00 eV off, which is worse than the 0.42 eV of predicting none. AlGaN₂, BN, most compounds and interface energies are unchecked. That comparison came before the search was made to favour stoichiometric faces, and a rerun of most of its cases was still worse than predicting none. The calculated gaps of GaN and AlN are 3.15 and 5.61 eV, against a measured 3.43 (Liu et al., MRS Proceedings) and 6.02 (Physical Review B 82, 075208, 2010). So these values are this method's, and aren't known to be a real contact's.", "properties": {}}, "notes": ["every interface is clean and at 0 K; the search lets the outer 3 to 4 Å of each crystal mix, which for a reactive metal can take up most or all of the contact, as that may be only 11 Å thick", "the search is short and can miss the lowest arrangement, and the barriers have no image lowering or band bending", "the k-mesh is shifted to leave out the zone's centre, so states at a band's very edge aren't sampled; a negative barrier means that the Fermi level lies in the band, and its size is rough", "VASP supplied the band edges' small steps from the k-mesh to the true extrema, and the spin–orbit shift", "in choosing the cells, any more or less N than a stoichiometric face has was priced at whichever end of the semiconductor's range of chemical potentials favours it least"], "caution": "Some of these results are doubtful; see the notes after them.", "electron_barrier_eV": 0.91, "hole_barrier_eV": 2.24, "hse06_band_gap_eV": 3.15, "interface_energy_J_per_m2": -0.77, "interface_energy_with_no_reservoir_J_per_m2": -0.23, "values_are": "means over the cells", "cells_without_a_result": 0, "barrier_standard_error_eV": 0.27, "barrier_standard_error_is": "from the 0.27 eV by which such a contact's cells usually scatter", "chemical_potentials_against_the_elements_eV": {"Ga": -0.65, "N": -0.65, "Y": -0.34, "Ag": -0.34}, "cells": [{"contact_face": "(100)", "contact_strains_percent": [1.4, -6.7], "area_angstrom2": 49.7, "formula": "Ag12Ga44N47Y16", "electron_barrier_eV": 0.91, "hole_barrier_eV": 2.24, "interface_energy_J_per_m2": -0.77, "rough_electron_barriers_at_the_semiconductors_upper_and_lower_faces_from_the_field_in_its_middle_eV": [0.98, 0.84], "k_mesh": [6, 4, 1], "largest_force_eV_per_angstrom": 0.08, "relaxation_settled": true, "thickest_mixed_layer_angstrom": 3.3, "contact_atoms": 28, "contact_atoms_over_3.6_angstrom_from_the_semiconductors": 11, "structure_from_the_learned_potential": {"lattice_angstrom": [[0.0, 5.194, 0.0], [-9.565, 0.0, 0.0], [-0.193, 0.995, 34.6]], "species": ["Ag", "Ag", "Ag", "Ag", "Y", "Y", "Y", "N", "Ga", "Y", "N", "Ga", "N", "N", "Ga", "Ga", "N", "N", "Ga", "Ga", "N", "N", "N", "Ga", "N", "Ga", "Ga", "Ga", "N", "Ga", "N", "Ga", "N", "Ga", "N", "Ga", "N", "Ga", "N", "Ga", "N", "Ga", "N", "Ga", "N", "Ga", "N", "Ga", "N", "Ga", "N", "Ga", "N", "Ga", "N", "Ga", "N", "Ga", "N", "Ga", "N", "Ga", "N", "Ga", "N", "Ga", "N", "Ga", "N", "Ga", "N", "Ga", "N", "Ga", "N", "Ga", "N", "N", "Ga", "Ga", "N", "Ga", "N", "Ga", "N", "N", "Ga", "N", "Ga", "Ga", "N", "N", "Ga", "N", "Ga", "N", "Y", "N", "Y", "N", "Y", "Y", "Ag", "Ag", "Ga", "Ag", "Ag", "Y", "Y", "Y", "Y", "Ag", "Ag", "Ag", "Ag", "Y", "Y", "Y", "Y"], "cartesian_positions_angstrom": [[-9.196, 0.156, -13.304], [-4.286, 0.193, -12.971], [-1.358, 2.691, -12.905], [-7.666, 2.749, -12.364], [-4.299, 2.797, -11.728], [-1.842, 0.12, -10.78], [-7.655, 0.156, -10.714], [-2.142, 2.978, -10.546], [-4.749, 5.12, -10.038], [-0.093, 2.716, -9.533], [-9.536, 0.307, -9.487], [-6.186, 2.688, -9.288], [-6.261, 0.716, -9.132], [-3.228, 0.633, -9.091], [-3.385, 2.573, -9.057], [-9.56, 5.184, -7.472], [-6.38, 3.26, -7.391], [-0.015, 3.229, -7.372], [-6.367, 5.219, -7.334], [-3.186, 5.194, -7.288], [-3.182, 3.245, -7.282], [-7.995, 0.645, -6.488], [-1.554, 0.637, -6.465], [-7.982, 2.604, -6.466], [-4.787, 0.645, -6.391], [-1.567, 2.589, -6.41], [-4.807, 2.595, -6.4], [-4.785, -0.0, -4.567], [-4.788, 3.243, -4.587], [-1.583, 0.002, -4.603], [-1.595, 3.238, -4.593], [-7.978, 0.006, -4.619], [-7.968, 3.236, -4.622], [-6.377, 2.599, -3.682], [-6.377, 0.642, -3.682], [-3.188, 2.599, -3.682], [-3.188, 0.642, -3.682], [0.0, 2.599, -3.682], [0.0, 0.642, -3.682], [-3.188, 0.002, -1.841], [-3.188, 3.239, -1.841], [0.0, 0.002, -1.841], [0.0, 3.239, -1.841], [-6.377, 0.002, -1.841], [-6.377, 3.239, -1.841], [-4.783, 2.599, -0.92], [-4.783, 0.642, -0.92], [-1.594, 2.599, -0.92], [-1.594, 0.642, -0.92], [-7.971, 2.599, -0.92], [-7.971, 0.642, -0.92], [-1.594, 0.002, 0.92], [-1.594, 3.239, 0.92], [-7.971, 0.002, 0.92], [-7.971, 3.239, 0.92], [-4.783, 0.002, 0.92], [-4.783, 3.239, 0.92], [-3.188, 2.599, 1.841], [-3.188, 0.642, 1.841], [0.0, 2.599, 1.841], [0.0, 0.642, 1.841], [-6.377, 2.599, 1.841], [-6.377, 0.642, 1.841], [0.0, 0.002, 3.682], [0.0, 3.239, 3.682], [-6.377, 0.002, 3.682], [-6.377, 3.239, 3.682], [-3.188, 0.002, 3.682], [-3.188, 3.239, 3.682], [-1.59, 2.6, 4.577], [-1.592, 0.645, 4.611], [-7.97, 2.605, 4.61], [-7.967, 0.642, 4.628], [-4.788, 2.599, 4.578], [-4.786, 0.645, 4.597], [-4.791, 5.189, 6.415], [-1.588, 3.249, 6.4], [-4.805, 3.241, 6.406], [-1.575, 5.202, 6.447], [-7.968, 5.198, 6.467], [-7.97, 3.239, 6.468], [-3.198, 2.618, 7.279], [-3.212, 0.664, 7.337], [-0.025, 2.617, 7.356], [-9.548, 0.657, 7.416], [-6.349, 0.641, 7.414], [-6.358, 2.605, 7.387], [-3.176, 3.284, 9.052], [-3.188, 5.202, 9.128], [-6.328, 5.141, 9.202], [-0.151, 3.298, 9.188], [-6.327, 3.218, 9.21], [-0.008, 5.228, 9.272], [-1.623, 0.696, 10.1], [-1.697, 2.642, 10.086], [-7.894, 0.39, 10.341], [-8.055, 2.699, 10.437], [-4.726, 0.353, 10.57], [-4.606, 2.788, 10.634], [-2.552, 3.104, 11.838], [-2.564, 0.2, 12.068], [-6.536, 0.236, 12.155], [-9.317, 3.927, 12.904], [-6.796, 2.858, 13.571], [-2.101, 2.828, 13.739], [-9.287, 1.243, 13.959], [-4.504, 1.174, 14.279], [-2.033, 0.902, 15.95], [-9.255, 3.596, 15.758], [-6.955, 0.929, 16.025], [-4.498, 3.67, 15.626], [-2.077, 3.475, 17.684], [-9.283, 1.206, 17.901], [-6.862, 3.452, 17.639], [-4.501, 1.239, 17.634], [-2.23, 1.105, 19.738], [-9.208, 3.752, 19.495], [-6.8, 1.128, 19.856], [-4.504, 3.751, 19.362]]}, "structure_relaxed_in_r2scan": {"lattice_angstrom": [[0.0, 5.194, 0.0], [-9.565, 0.0, 0.0], [-0.204, 1.009, 34.511]], "species": ["Ag", "Ag", "Ag", "Ag", "Y", "Y", "Y", "N", "Ga", "Y", "N", "Ga", "N", "N", "Ga", "Ga", "N", "N", "Ga", "Ga", "N", "N", "N", "Ga", "N", "Ga", "Ga", "Ga", "N", "Ga", "N", "Ga", "N", "Ga", "N", "Ga", "N", "Ga", "N", "Ga", "N", "Ga", "N", "Ga", "N", "Ga", "N", "Ga", "N", "Ga", "N", "Ga", "N", "Ga", "N", "Ga", "N", "Ga", "N", "Ga", "N", "Ga", "N", "Ga", "N", "Ga", "N", "Ga", "N", "Ga", "N", "Ga", "N", "Ga", "N", "Ga", "N", "N", "Ga", "Ga", "N", "Ga", "N", "Ga", "N", "N", "Ga", "N", "Ga", "Ga", "N", "N", "Ga", "N", "Ga", "N", "Y", "N", "Y", "N", "Y", "Y", "Ag", "Ag", "Ga", "Ag", "Ag", "Y", "Y", "Y", "Y", "Ag", "Ag", "Ag", "Ag", "Y", "Y", "Y", "Y"], "cartesian_positions_angstrom": [[-9.191, 0.165, -13.278], [-4.228, 0.239, -12.991], [-1.318, 2.712, -12.842], [-7.756, 2.772, -12.406], [-4.33, 2.838, -11.755], [-1.833, 0.133, -10.804], [-7.644, 0.19, -10.724], [-2.17, 3.016, -10.523], [-4.762, 5.139, -10.042], [-0.111, 2.737, -9.546], [-9.537, 0.319, -9.475], [-6.207, 2.697, -9.26], [-6.267, 0.727, -9.119], [-3.23, 0.612, -9.096], [-3.39, 2.547, -9.062], [-9.558, 5.185, -7.48], [-6.372, 3.267, -7.366], [-0.014, 3.226, -7.376], [-6.366, 5.224, -7.326], [-3.188, 5.186, -7.295], [-3.191, 3.235, -7.29], [-7.994, 0.647, -6.479], [-1.558, 0.633, -6.465], [-7.982, 2.605, -6.468], [-4.781, 0.648, -6.387], [-1.57, 2.585, -6.42], [-4.806, 2.595, -6.397], [-4.784, 0.0, -4.57], [-4.786, 3.245, -4.58], [-1.582, 0.0, -4.607], [-1.595, 3.238, -4.595], [-7.979, 0.004, -4.619], [-7.969, 3.238, -4.617], [-6.377, 2.599, -3.682], [-6.377, 0.642, -3.682], [-3.188, 2.599, -3.682], [-3.188, 0.642, -3.682], [0.0, 2.599, -3.682], [0.0, 0.642, -3.682], [-3.188, 0.002, -1.841], [-3.188, 3.239, -1.841], [0.0, 0.002, -1.841], [0.0, 3.239, -1.841], [-6.377, 0.002, -1.841], [-6.377, 3.239, -1.841], [-4.783, 2.599, -0.92], [-4.783, 0.642, -0.92], [-1.594, 2.599, -0.92], [-1.594, 0.642, -0.92], [-7.971, 2.599, -0.92], [-7.971, 0.642, -0.92], [-1.594, 0.002, 0.92], [-1.594, 3.239, 0.92], [-7.971, 0.002, 0.92], [-7.971, 3.239, 0.92], [-4.783, 0.002, 0.92], [-4.783, 3.239, 0.92], [-3.188, 2.599, 1.841], [-3.188, 0.642, 1.841], [0.0, 2.599, 1.841], [0.0, 0.642, 1.841], [-6.377, 2.599, 1.841], [-6.377, 0.642, 1.841], [0.0, 0.002, 3.682], [0.0, 3.239, 3.682], [-6.377, 0.002, 3.682], [-6.377, 3.239, 3.682], [-3.188, 0.002, 3.682], [-3.188, 3.239, 3.682], [-1.591, 2.598, 4.582], [-1.592, 0.644, 4.607], [-7.97, 2.602, 4.616], [-7.967, 0.64, 4.622], [-4.788, 2.597, 4.584], [-4.785, 0.644, 4.593], [-4.79, 5.189, 6.421], [-1.588, 3.248, 6.398], [-4.806, 3.242, 6.405], [-1.579, 5.2, 6.452], [-7.965, 5.196, 6.472], [-7.968, 3.238, 6.466], [-3.2, 2.615, 7.287], [-3.209, 0.661, 7.337], [-0.024, 2.613, 7.355], [-9.549, 0.655, 7.402], [-6.35, 0.637, 7.407], [-6.358, 2.599, 7.396], [-3.172, 3.281, 9.049], [-3.19, 5.202, 9.147], [-6.316, 5.139, 9.216], [-0.137, 3.291, 9.175], [-6.324, 3.207, 9.212], [-0.007, 5.224, 9.268], [-1.615, 0.694, 10.101], [-1.692, 2.639, 10.088], [-7.897, 0.389, 10.325], [-8.057, 2.7, 10.439], [-4.73, 0.356, 10.533], [-4.593, 2.79, 10.646], [-2.531, 3.132, 11.814], [-2.531, 0.192, 12.086], [-6.561, 0.225, 12.181], [-9.327, 3.9, 12.882], [-6.801, 2.841, 13.599], [-2.136, 2.81, 13.726], [-9.302, 1.206, 13.932], [-4.505, 1.143, 14.262], [-2.034, 0.873, 15.927], [-9.239, 3.572, 15.699], [-6.964, 0.88, 16.06], [-4.523, 3.656, 15.615], [-2.084, 3.445, 17.631], [-9.285, 1.249, 17.903], [-6.863, 3.41, 17.618], [-4.5, 1.259, 17.618], [-2.228, 1.126, 19.684], [-9.224, 3.794, 19.43], [-6.789, 1.146, 19.853], [-4.484, 3.781, 19.326]]}}], "notes_on_the_results": {"notes": ["in cell 1 one or more of the contact's atoms have at least four N neighbours, as in their nitride, which the mixed layer's thickness can miss; the barrier is that of this reacted interface", "in its cell the two crystals have mixed, so the interface isn't abrupt: the barrier there is that of the mixed layer found, and not of the contact's own crystal and face, and the interface energy includes the heat of that reaction, as far as this thin cell and short search let it go", "the search could add or remove atoms at the chemical potentials given, as if from a reservoir, and the interface energy includes what that gained; had the two crystals been their only source, with pure elements left over, the same cells would give −0.23 J/m², or less if those elements reacted in turn"]}, "run_times": ["structure search with the learned potential PET-MAD (119 atoms): 868 s on 16 vCPUs (AMD EPYC).", "r²SCAN relaxation in our DFT code (119 atoms): 187 s on 16 vCPUs (Intel Xeon).", "r²SCAN single point in our DFT code (119 atoms): 812 s on 16 vCPUs (Intel Xeon)."]}